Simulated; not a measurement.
{"formula": "Ba3MgSb2O9", "space_group": "P6_3/mmc", "property": "the electronic and static permittivities, Born charges and optical vibrations at Γ", "method": {"name": "the dielectric response, starting from the crystal as relaxed in r²SCAN+rVV10", "program": "our DFT code", "run_in": "r²SCAN+rVV10", "as_run": ["Our DFT code calculated the response to a field by perturbation theory in r²SCAN, and the vibrations at Γ from displacements in r²SCAN+rVV10, for the relaxed crystal."], "by_quantity": ["birefringence: r²SCAN, of the electrons alone, at long wavelengths; in size", "electronic permittivity: r²SCAN", "refractive index: r²SCAN, of the electrons alone, at long wavelengths"], "in_general": "Perturbation theory gives the electronic permittivity and, except in most magnets, the Born charges. Where it can't take the ground state's functional, another stands in. Harmonic vibrations give the ions' part. Against measurements, r²SCAN's electronic permittivity was typically 5% off (HSE06's 2%), at worst 31% high or 66% low, and the top frequency 3%. Across 120 crystals, r²SCAN's static permittivity was typically 4% off below 20, and 21% above. Our DFT code gives the electrons' response and force constants. A repeat uses VASP. Our own scripts take slopes where runs give only forces or Berry phases, impose symmetry and sum rules, find the modes, and apply Gonze and Lee's formulas."}, "notes": ["Our DFT code calculated the response to a field by perturbation theory in r²SCAN, and the vibrations at Γ from displacements in r²SCAN+rVV10, for the relaxed crystal."], "structure": {"cell": {"a": 5.833, "c": 14.401}, "sites": [["Ba", "2b", 0, 0, 0.25], ["Ba", "4f", "1/3", "2/3", 0.0894], ["Mg", "2a", 0, 0, 0], ["Sb", "4f", "1/3", "2/3", 0.651], ["O", "6h", 0.5177, 0.0354, 0.25], ["O", "12k", 0.1687, 0.3374, 0.5836]], "relaxed_in": "r²SCAN+rVV10", "starting_structure": "a measured one from the Crystallography Open Database"}, "values": {"electronic_permittivity": "3.7 (in r²SCAN)", "static_permittivity": 16.2, "refractive_index": "1.924 (in r²SCAN)", "birefringence": "0.028 (in r²SCAN)", "lowest_optical_vibration_at_Γ_in_cm⁻¹": 58, "highest_vibration_at_Γ_without_the_longitudinal_shift_in_cm⁻¹": 778, "highest_vibration_at_Γ_with_the_longitudinal_shift_in_cm⁻¹": 778}, "notes_on_the_results": {"notes": ["Electronic permittivity ε∞, with the ions held: 3.66 in the plane of a and b and 3.77 along c, with a mean of 3.70. Well below the gap and above the vibrations, the mean gives a refractive index of 1.924, and the birefringence is 0.028, with the higher index for a field along c.", "Born charges in e, as means over directions: Ba1 +2.70, Ba2 +2.82, Mg +2.55, Sb +4.01 (principal values +3.72, +3.72 and +4.58), O1 −2.07 (principal values −2.36, −2.11 and −1.73), O2 −2.12 (principal values −2.57, −1.89 and −1.89).", "Static permittivity, with the ions free and the cell held: 14.9 in the plane of a and b and 18.7 along c, with a mean of 16.2. Of the 12.5 that the ions add to the mean, 4.46 comes from the vibration at 130 cm⁻¹ (kinetic energy 51% Ba, 25% Sb and 23% O), 2.87 from that at 105 cm⁻¹ (50% Ba, 29% Sb and 20% O) and 1.60 from that at 297 cm⁻¹ (71% O and 24% Sb). The polar vibrations' mean frequency, weighted by what each adds and taken over inverse squares, is 143 cm⁻¹.", "Optical vibrations at Γ, without the longitudinal shift, run from 58 to 778 cm⁻¹, and number 87. The lowest one's kinetic energy is 57% Ba, 26% Sb and 16% O, and the highest one's 95% O. With the field that a long polar wave brings, the polar vibrations reach 760 cm⁻¹ at most, so the highest frequency is still the 778 of one that isn't polar."]}, "run_times": {"this_calculation": ["Our DFT code, r²SCAN+rVV10 finite-difference Γ-point phonons with their ground state (30 atoms, 32 k-points): 61 s on 16 vCPUs (AMD EPYC).", "Our DFT code, r²SCAN DFPT permittivity and Born charges with their ground state (30 atoms, 32 k-points, 32-point k-mesh for the density and further k-points of its own for the field's response): 17 s on 16 vCPUs (AMD EPYC).", "Together these used 21 vCPU-minutes."]}}